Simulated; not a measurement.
{"formula": "DyAsO4", "space_group": "I4_1/amd", "property": "Bader charges", "method": {"name": "r²SCAN, with Bader's analysis of the density", "program": "our DFT code", "known_error": "In our tests on ten compounds of lanthanides with 4f in the core, our DFT code's charge on the lanthanide was 0.03 to 0.08 e higher than VASP's, and no other element's differed by more."}, "notes": ["A Bader charge is not an oxidation state: in a salt it's usually smaller, and in an alloy it also counts how the atoms share the space.", "Our own script averages the atoms' charges, and gives any maximum of the density on a bond between two like atoms of a non-metal or metalloid to those atoms.", "The remaining notes are on the crystal's structure and ground state.", "Dy is calculated as trivalent, with its 4f electrons held in the core, so their moment and levels are left out. Its PAW file is pslibrary's, regenerated with an added f projector that was set by agreement with VASP.", "The gap in r²SCAN is usually too narrow, but the 4f levels that are left out, above all Pr's and Tb's, can really lie inside a wide gap, and make the real one narrower still."], "values": {"mean_charges_e": {"Dy": 2.31, "As": 2.85, "O": -1.29}, "mean_basin_volumes_Å3": {"Dy": 12.7, "As": 7.6, "O": 14.5}}, "structure": {"origin_choice": 2, "cell": {"a": 7.058, "c": 6.285}, "sites": [["Dy", "4a", 0, 0.75, 0.125], ["As", "4b", 0, 0.25, 0.375], ["O", "16h", 0, 0.0684, 0.2005]], "relaxed_in": "r²SCAN", "starting_structure": "a measured one from the Crystallography Open Database"}, "ground_state": {"method": "r²SCAN", "program": "our DFT code", "energy_above_hull_meV_per_atom": 0, "magnetic_order_without_4f_moments": "none"}, "run_times": {"this_property": ["Our DFT code, r²SCAN single point with Bader charges (12 atoms, 256 k-points): 13 s on 4 vCPUs (AMD EPYC)."]}}